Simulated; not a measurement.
{"formula": "SrAg2S2", "space_group": "P-3m1", "property": "surface energy and band edges", "of": {"face": "(1 0 -1 2)", "termination": "S, with Ag at 0.14 Å beneath it as cut"}, "method": {"name": "r²SCAN on a slab, with HSE06 for the band edges that are marked so", "program": "dft", "known_error": "In our tests on ten faces, ionisation energies were on average 0.4 eV off in HSE06 and 0.8 in r²SCAN, and up to 1.1 and 1.7 too low (MgO), and seven faces' affinities 0.3 and 0.4 eV off on average, and up to 0.9 and 1.2; the surface energy is untested."}, "notes": ["The band edges are the crystal's own, and leave out the face's states in the gap.", "The cut breaks 9.1 Ag–S (2.66 to 2.68 Å) and 4.6 Sr–S (2.99 Å) bonds per nm², besides 4.6 Ag–Ag (3.00 Å) contacts, for the two new faces together.", "The slab is bare and stoichiometric. A learned potential (PET-OMat) chose its cut and starting positions, from which r²SCAN relaxed it, with its middle held. A reconstruction may have been missed.", "The remaining notes are on the crystal's structure and ground state.", "r²SCAN puts Cu's and Ag's filled d levels too high, so such a compound's gap is typically 0.6 to 1.1 eV too narrow, and can close."], "structure": {"cell": {"a": 4.282, "c": 7.02}, "sites": [["Ag", "2d", "1/3", "2/3", 0.379], ["Sr", "1a", 0, 0, 0], ["S", "2d", "1/3", "2/3", 0.7603]], "relaxed_in": "r²SCAN", "starting_structure": "a calculated one from the Alexandria database", "slab": {"atoms": 40, "thickness_A": 20.4, "surface_cell": {"a": 4.28, "b": 10.21, "gamma": 90.0}}}, "values": {"surface_energy_J_per_m2": 0.45, "ionisation_energy_eV": 4.97, "electron_affinity_eV": 3.71, "ionisation_energy_hse06_eV": 5.37, "electron_affinity_hse06_eV": 3.52, "gap_at_face_eV": 1.02, "filled_surface_states_above_valence_top_eV": 0.25, "tensile_surface_stress_averaged_over_directions_N_per_m": 0.2, "outer_atoms_move_out_from_slab_middle_A": {"S": 0.02}}, "ground_state": {"method": "r²SCAN", "program": "dft", "energy_above_hull_meV_per_atom": 2, "magnetic_order": "none"}, "run_times": {"this_property": ["The learned potential PET-OMat, first guess at the structure, which DFT may not use (5 atoms): 11 s on 4 vCPUs (AMD EPYC).", "The learned potential PET-OMat, screening and relaxations of candidate slabs, 3 runs (at most 128 atoms): from 15 s (1 face) to 3.1 min (12 faces) on 16 vCPUs (AMD EPYC), summing to 3.8 min.", "r²SCAN relaxation in a fixed cell, 4 runs (8 k-points, cell with vacuum, 4 steps): from 14 s (25 atoms) to 30 s (40 atoms) on 16 vCPUs (AMD EPYC), summing to 85 s.", "r²SCAN relaxation in a fixed cell, 2 runs (16 k-points, cell with vacuum): 9 s (10 atoms, 3 steps) and 10 s (15 atoms, 2 steps) on 4 vCPUs (AMD EPYC).", "r²SCAN single point, 10 runs: from 5 s (5 atoms, 100 k-points) to 35 s (30 atoms, 10 k-points, cell with vacuum) on 4 vCPUs (AMD EPYC), summing to 2.5 min.", "r²SCAN single point, 2 runs (cell with vacuum): 16 s (40 atoms, 10 k-points) and 22 s (35 atoms, 15 k-points) on 16 vCPUs (AMD EPYC).", "r²SCAN single point with band energies, 2 runs (cell with vacuum): 46 s (40 atoms, 10 k-points, bands at 21 k-points) and 54 s (35 atoms, 15 k-points, bands at 35 k-points) on 16 vCPUs (AMD EPYC).", "r²SCAN single point with band energies, 3 runs: from 4 s (5 atoms, 75 k-points, bands at 1 k-point) to 17 s (15 atoms, 25 k-points, bands at 16 k-points, cell with vacuum) on 4 vCPUs (AMD EPYC), summing to 26 s.", "HSE06 single point with band energies (5 atoms, 196 k-points, bands at 1 k-point): 12 s on 16 vCPUs (AMD EPYC).", "HSE06 single point, 3 runs (cell with vacuum): from 9 s (10 atoms, 9 k-points) to 72 s (30 atoms, 6 k-points) on 16 vCPUs (AMD EPYC), summing to 2.2 min.", "Together these used 2.9 vCPU-hours.", "These runs were for 3 cuts of its faces together."]}}